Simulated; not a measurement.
{"formula": "CsTl2CdCl5", "space_group": "I4/mcm", "property": "phonon spectrum", "method": {"name": "harmonic phonons by finite displacements in r²SCAN+rVV10", "program": "The DFT code for the forces and phonopy 4.13 for the interpolation, with our own scripts for the force constants and sums", "known_error": "In our tests of r²SCAN on insulators without moments, the highest optical frequency at Γ, without any longitudinal shift, was typically 1.3% from the measured one (91 crystals) and the entropy at 298 K 1.2% (62), with nine in ten within about 6 and 4%, but one soft polar mode was 30% too low."}, "notes": ["The force constants are from frozen waves at 4 distinct wavevectors, on a superlattice that is at least 16 Å across.", "The LO–TO splitting is from Born charges and ε∞ found by perturbation theory with r²SCAN.", "The optical frequencies at Γ are without the shift of the longitudinal modes.", "The sums over the modes are given whether or not the crystal survives to each temperature, and leave out anharmonicity and thermal expansion.", "An instability between the calculated wavevectors could be missed, as could a weak one to a uniform strain.", "The Debye temperature is that of a Debye spectrum with the same mean frequency, and can lie far from the usual one, which rests on the sound waves.", "The dispersion's lines are in the reciprocal axes of the conventional cell, and run from Γ up to the wave that doubles the primitive cell. A point with * is interpolated, which is least sure for the lowest branches, and can make a real mode imaginary. At ζ = 0 the longitudinal modes have their shift for that direction.", "Wavevectors q are in the reciprocal axes of the conventional cell.", "The vibrations are calculated without spin–orbit coupling, which can shift them with such heavy atoms.", "The remaining notes are on the crystal's structure and ground state.", "Without spin–orbit coupling, the gap in r²SCAN+rVV10 of a halide of Tl or Pb is typically about 10% too narrow."], "structure": {"cell": {"a": 8.457, "c": 15.054}, "sites": [["Cs", "4a", 0, 0, 0.25], ["Tl", "8h", 0.1575, 0.6575, 0], ["Cd", "4b", 0, 0.5, 0.25], ["Cl", "4c", 0, 0, 0], ["Cl", "16l", 0.1595, 0.6595, 0.3537]], "relaxed_in": "r²SCAN+rVV10", "starting_structure": "a calculated one from the Alexandria database"}, "values": {"has_imaginary_modes": false, "highest_frequency_cm-1": 290, "optical_frequencies_at_gamma_cm-1": [14, 26, 27, 27, 27, 27, 42, 42, 43, 43, 44, 47, 47, 50, 58, 64, 64, 72, 76, 76, 78, 80, 80, 84, 85, 86, 86, 88, 90, 93, 93, 93, 94, 98, 103, 103, 114, 114, 115, 122, 123, 134, 134, 248, 248, 252, 252, 267, 268, 268, 268], "highest_longitudinal_frequency_at_gamma_cm-1": 290, "frequencies_at_zone_boundary_cm-1": {"q = (0, 0, 1)": [14, 19, 19, 29, 30, 30, 36, 36, 41, 42, 44, 44, 44, 44, 48, 49, 52, 61, 66, 66, 67, 69, 69, 75, 75, 78, 78, 79, 79, 89, 93, 93, 95, 95, 99, 108, 108, 108, 110, 112, 112, 113, 116, 132, 137, 137, 247, 247, 253, 253, 266, 270, 273, 289], "q = (1/2, 1/2, 0)": [16, 16, 26, 26, 29, 31, 32, 34, 39, 40, 42, 45, 47, 48, 49, 54, 59, 60, 60, 63, 69, 70, 74, 74, 76, 77, 78, 79, 79, 84, 86, 89, 93, 98, 100, 104, 104, 105, 109, 109, 110, 114, 126, 131, 143, 146, 247, 249, 253, 255, 266, 267, 269, 278], "q = (1/2, 0, 1/2)": [18, 18, 24, 24, 28, 28, 35, 35, 38, 38, 43, 43, 47, 47, 51, 51, 58, 58, 61, 61, 72, 72, 74, 74, 76, 76, 82, 82, 84, 84, 91, 91, 97, 97, 100, 100, 107, 107, 110, 110, 120, 120, 128, 128, 132, 132, 248, 248, 257, 257, 270, 270, 271, 271]}, "dispersion_cm-1": {"(ζ, 0, 0)": {"ζ = 0": [0, 0, 0, 14, 26, 27, 27, 27, 34, 42, 42, 43, 44, 47, 47, 49, 50, 58, 64, 67, 72, 76, 78, 78, 80, 80, 84, 85, 87, 88, 90, 93, 93, 93, 94, 98, 98, 103, 114, 114, 115, 122, 123, 133, 134, 140, 248, 248, 252, 267, 268, 268, 268, 269], "ζ = 1/2*": [17, 19, 24, 27, 28, 32, 34, 34, 36, 38, 42, 43, 46, 47, 47, 54, 55, 57, 64, 64, 70, 71, 73, 76, 77, 77, 78, 83, 84, 86, 90, 91, 96, 98, 98, 103, 105, 107, 113, 114, 115, 123, 127, 127, 130, 136, 248, 249, 256, 259, 266, 269, 271, 273], "ζ = 1": [14, 19, 19, 29, 30, 30, 36, 36, 41, 42, 44, 44, 44, 44, 48, 49, 52, 61, 66, 66, 67, 69, 69, 75, 75, 78, 78, 79, 79, 89, 93, 93, 95, 95, 99, 108, 108, 108, 110, 112, 112, 113, 116, 132, 137, 137, 247, 247, 253, 253, 266, 270, 273, 289]}, "(ζ, ζ, 0)": {"ζ = 0": [0, 0, 0, 14, 26, 27, 27, 27, 34, 42, 42, 43, 44, 47, 47, 49, 50, 58, 64, 67, 72, 76, 78, 78, 80, 80, 84, 85, 87, 88, 90, 93, 93, 93, 94, 98, 98, 103, 114, 114, 115, 122, 123, 133, 134, 140, 248, 248, 252, 267, 268, 268, 268, 269], "ζ = 1/4*": [15, 16, 21, 25, 26, 28, 28, 36, 36, 41, 41, 42, 42, 47, 47, 50, 54, 56, 65, 67, 69, 75, 76, 76, 78, 78, 81, 84, 84, 86, 88, 90, 92, 96, 97, 99, 100, 108, 113, 115, 115, 120, 124, 126, 139, 142, 248, 249, 252, 261, 267, 268, 268, 274], "ζ = 1/2": [16, 16, 26, 26, 29, 31, 32, 34, 39, 40, 42, 45, 47, 48, 49, 54, 59, 60, 60, 63, 69, 70, 74, 74, 76, 77, 78, 79, 79, 84, 86, 89, 93, 98, 100, 104, 104, 105, 109, 109, 110, 114, 126, 131, 143, 146, 247, 249, 253, 255, 266, 267, 269, 278]}, "(0, 0, ζ)": {"ζ = 0": [0, 0, 0, 14, 26, 27, 27, 27, 27, 42, 42, 43, 43, 44, 47, 47, 50, 58, 64, 64, 72, 76, 76, 80, 80, 83, 84, 87, 87, 88, 89, 90, 93, 93, 94, 98, 103, 103, 114, 114, 115, 122, 123, 128, 134, 134, 248, 248, 252, 252, 268, 268, 268, 290], "ζ = 1/2*": [14, 15, 15, 27, 27, 28, 28, 31, 31, 42, 43, 43, 45, 46, 46, 49, 50, 55, 65, 65, 71, 75, 75, 79, 79, 79, 79, 82, 82, 89, 90, 91, 95, 95, 99, 99, 105, 105, 114, 114, 114, 118, 119, 131, 135, 135, 247, 247, 253, 253, 266, 269, 271, 289], "ζ = 1": [14, 19, 19, 29, 30, 30, 36, 36, 41, 42, 44, 44, 44, 44, 48, 49, 52, 61, 66, 66, 67, 69, 69, 75, 75, 78, 78, 79, 79, 89, 93, 93, 95, 95, 99, 108, 108, 108, 110, 112, 112, 113, 116, 132, 137, 137, 247, 247, 253, 253, 266, 270, 273, 289]}}, "density_of_states": {"bin_width_cm-1": 20, "percent_of_modes": [4, 14, 15, 17, 14, 13, 7, 1, 0, 0, 0, 0, 7, 7, 0]}, "mean_frequency_cm-1": 101, "mean_frequency_by_element_cm-1": {"Cs": 58, "Tl": 41, "Cd": 105, "Cl": 132}, "debye_temperature_of_the_mean_frequency_K": 193, "widest_gap_cm-1": 101, "branch_groups": [{"branches": 46, "range_cm-1": [0, 146], "kinetic_energy_percent": {"Cl": 51, "Tl": 26, "Cs": 13, "Cd": 10}}, {"branches": 8, "range_cm-1": [247, 290], "kinetic_energy_percent": {"Cl": 84, "Cd": 16}}], "zero_point_energy_meV_per_atom": 18.7, "vibrational_free_energy_meV_per_atom": {"50 K": 16, "100 K": 6, "200 K": -28, "298 K": -74, "600 K": -259, "1000 K": -565}, "vibrational_entropy_J_per_K_mol_atoms": {"50 K": 12.4, "100 K": 24.8, "200 K": 40.1, "298 K": 49.6, "600 K": 66.8, "1000 K": 79.5}, "isochoric_heat_capacity_J_per_K_mol_atoms": {"50 K": 14.8, "100 K": 20.4, "200 K": 23.5, "298 K": 24.2, "600 K": 24.8, "1000 K": 24.9}, "isochoric_specific_heat_at_298_K_J_per_g_K": 0.262, "mean_on_site_force_constant_N_per_m": {"Cs": 32, "Tl": 25, "Cd": 119, "Cl": 48}, "rms_displacement_along_one_axis_at_298_K_Å": {"Cs": 0.176, "Tl": 0.208, "Cd": 0.16, "Cl": 0.177}, "rms_displacement_along_one_axis_at_0_K_Å": {"Cs": 0.052, "Tl": 0.051, "Cd": 0.049, "Cl": 0.07}, "rms_displacement_by_axis_at_298_K_Å": {"Cs": {"c": 0.217, "perpendicular to c": 0.151}, "Tl": {"c": 0.164, "perpendicular to c": 0.226}, "Cd": {"c": 0.136, "perpendicular to c": 0.171}, "Cl": {"c": 0.172, "perpendicular to c": 0.179}}}, "ground_state": {"method": "r²SCAN+rVV10", "program": "dft", "energy_above_hull_meV_per_atom": 29, "magnetic_order": "none"}, "notes_on_the_results": {"notes": ["The zone's boundary is listed only where a wave doubles the cell. The softest mode there has 100% of its kinetic energy on Tl, and moves the atoms mostly perpendicular to c. Tl moves furthest."]}, "run_times": {"this_property": ["r²SCAN+rVV10 single point (18 atoms, 4×4×4 k-mesh): 48 s on 4 vCPUs (Intel Xeon).", "r²SCAN+rVV10 single point, 41 runs: from 10 s (18 atoms, 4×4×4 k-mesh) to 1.7 min (36 atoms, 32 k-points) on 16 vCPUs, summing to 31 min.", "r²SCAN DFPT permittivity and Born charges with their ground state (18 atoms, 16 k-points, further k-points of its own for the field's response): 8 s on 16 vCPUs (AMD EPYC).", "phonopy, phonon spectrum and thermal properties from given force constants (18 atoms): 5 s on 4 vCPUs (AMD EPYC).", "phonopy, phonon density of states from given force constants (18 atoms): 3 s on 4 vCPUs (AMD EPYC).", "phonopy, phonon dispersion from given force constants (18 atoms): 2 s on 4 vCPUs (AMD EPYC).", "Together these used 8.4 vCPU-hours."]}}